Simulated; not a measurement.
{"formula": "SiC", "space_group": "P6_3mc", "property": "point defect", "of": {"defect": "interstitial Ta"}, "method": {"name": "HSE06 supercell at one k-point, with the atoms relaxed from where r²SCAN left them after a search in PBEsol, and corrected for its size, with r²SCAN's changes of energy in a larger supercell of 184 atoms", "program": "VASP 6.6.1, with our DFT code for the band gap and the permittivities, and pydefect 0.10.1 for the correction", "known_error": "Twelve levels of V to Ni in five semiconductors, none an oxide or halide, lay 0.2 eV too near the valence band on average and up to 0.75; those tests had no larger supercell, no relaxation in the hybrid and no 4d or 5d guest. This method failed a later check on impurities of many sorts, though it would have passed without the cases in Ge. It missed 11 of 52 measured levels, and we allowed at most a fifth. With each missed one put at a band edge, it was off by 17% of the gap on average, and a guess of mid-gap by 24%. That leaves out 54 more, which it hadn't settled or hadn't been run for. Of the 33 in hosts other than Ge it missed 2, and was off by 9%, against that guess's 24%."}, "notes": ["Charges from +5 to −1 were calculated, in a supercell of 96 atoms whose images lie 10.1 Å apart. There, at one mean-value k-point, away from Γ, VASP relaxed 37 defect structures with PBEsol, and then, with r²SCAN, the best at each charge that the defect held. A relaxation stops, often at its first step in the second functional, once it is predicted to gain under 4 meV more in the first or 8 meV in the second, and that gain is counted. One that runs out of steps may have up to 50 meV left. The size correction (after Kumagai and Oba) uses a static permittivity of 9.8 to 10.4 by axis.", "Each charge's spin was chosen at a k-point that splits degenerate levels, and in PBEsol unless another came close there, so a higher one may be the true one. Only its likeliest places were calculated, so a lower one may have been missed. Only the nearest neighbours are listed, so longer bonds may be left out.", "Spin–orbit coupling is left out, though it is strong in the 5d shell of Ta, so any level or spin that involves that shell is less sure.", "The remaining notes are on the crystal's structure and ground state.", "A crystal with this formula and space group has been made, but this one began from another, predicted structure, and needn't have the same arrangement of atoms.", "The gap in r²SCAN is typically 20 to 30% too narrow, by our tests."], "caution": "Some of these results are doubtful; see the notes after them.", "values": {"host_band_gap_eV": 3.14, "stable_charges": [4, 3, 2, 1, 0, -1], "transition_levels": [{"charges": "+4/+3", "above_valence_band_eV": 0.25, "below_conduction_band_eV": 2.89}, {"charges": "+3/+2", "above_valence_band_eV": 1.11, "below_conduction_band_eV": 2.03}, {"charges": "+2/+1", "above_valence_band_eV": 1.67, "below_conduction_band_eV": 1.47}, {"charges": "+1/0", "above_valence_band_eV": 2.38, "below_conduction_band_eV": 0.76}, {"charges": "0/-1", "above_valence_band_eV": 2.73, "below_conduction_band_eV": 0.41}], "capture_of_a_carrier": {"charge_before": 1, "captures": "hole", "zero_phonon_line_eV": 1.67, "relaxation_energy_eV": 0.32, "mean_phonon_energy_meV": 89, "huang_rhys_factor": 3.6, "classical_barrier_to_nonradiative_capture_eV": 1.45, "emission_peak_if_radiative_eV": 1.36, "emission_width_at_300_K_eV": 0.41}}, "structure": {"cell": {"a": 3.078, "c": 10.076}, "sites": [["Si", "2a", 0, 0, 0], ["Si", "2b", "1/3", "2/3", 0.2501], ["C", "2a", 0, 0, 0.1874], ["C", "2b", "1/3", "2/3", 0.4381]], "relaxed_in": "r²SCAN", "starting_structure": "a calculated one from the Alexandria database"}, "ground_state": {"method": "r²SCAN", "program": "our DFT code", "energy_above_hull_meV_per_atom": 0, "magnetic_order": "none"}, "notes_on_the_results": {"notes": ["VASP then relaxed the perfect cell and seven of the defect's structures in HSE06, on the same lattice. The perfect cell's atoms hardly moved. The valence-band top is the perfect cell's highest level, moved by r²SCAN's step from its k-point to the true top, and the gap of 3.1 eV is HSE06's by our DFT code.", "With r²SCAN, VASP also relaxed the states that are stable or nearly so in a larger supercell, of 184 atoms whose images lie 13.0 Å apart, and corrected them likewise. That changed their energies by −0.20 eV at +5, −0.11 eV at +4, −0.09 eV at +3, −0.07 eV at +2, −0.08 eV at +1, −0.03 eV at 0 and −0.08 eV at −1. HSE06 wasn't run in that cell, and its energies at those charges are given the same changes.", "As the Fermi level rises through the gap, the defect's charge goes from +4 to +3, then +2, then +1, then 0, then −1. (+4/+3) lies 0.25 eV above the valence-band top and 2.89 eV below the conduction-band bottom. (+3/+2) lies 1.11 eV above the valence-band top and 2.03 eV below the conduction-band bottom. (+2/+1) lies 1.67 eV above the valence-band top and 1.47 eV below the conduction-band bottom. (+1/0) lies 2.38 eV above the valence-band top and 0.76 eV below the conduction-band bottom. (0/−1) lies 2.73 eV above the valence-band top and 0.41 eV below the conduction-band bottom.", "Counting from the valence-band top, the study from r²SCAN's energies, in the same gap, has (+5/+4) at 0.05 eV; (+4/+3) at 0.37 eV; (+3/+2) at 1.15 eV; (+2/+1) at 1.75 eV; (+1/0) at 2.49 eV; (0/−1) at 2.83 eV.", "At a charge of +3, it has 5 C at 1.93 to 2.32 Å and 1 Si at 2.27 Å. At a charge of +2, with one unpaired electron and 64% of the atoms' spin on one Ta, it has 5 C at 2.03 to 2.34 Å and 3 Si at 2.27 to 2.33 Å. At a charge of +4, with one unpaired electron and 63% of the atoms' spin on one Ta, it has 5 C at 1.95 to 2.36 Å and 1 Si at 2.32 Å. At a charge of +1, it has 6 C at 2.11 to 2.44 Å and 5 Si at 2.26 to 2.49 Å. At a charge of 0, with one unpaired electron and 69% of the atoms' spin on one Ta, it has 6 C at 2.20 to 2.35 Å and 6 Si at 2.24 to 2.48 Å.", "The defect's own relaxation in HSE06 gained 0.02 eV at +5, 0.01 eV at +4, 0.01 eV at +3, 0.01 eV at +2, 0.01 eV at +1, 0.01 eV at 0 and 0.01 eV at −1.", "At a charge of +1 the defect can capture a hole from the valence-band top, which frees 1.67 eV. The atoms then move, by 1.2 amu^½ Å in mass-weighted distance, and give 0.32 eV to phonons, so the emission peaks at 1.36 eV. Of that relaxation, 0.10 eV is the correction for the cell's size, mostly for the ions' polarisation beyond it. The motion and its forces are only those within the cell. By the forces that set off that motion, the phonons' mean energy is 89 meV, and so the Huang–Rhys factor is 3.6. That makes the band 0.40 eV wide at half its height in the cold, and 0.41 eV at 300 K. The two states' parabolas cross 1.4 eV up, which is the classical barrier to capture without light. Any error in HSE06's gap passes into these energies. Stiff modes rule the phonons' mean energy, so the Huang–Rhys factor is a lower bound. This isn't the light of a transition within Ta's own d or f shells, which wasn't calculated. In our one test, HSE06 put the emission of C in GaN 0.6 eV too low.", "Where Ta has a partly filled d or f shell, its levels are less sure, since its starting structures and spins come from semilocal functionals, and a hybrid too can misplace such a shell. That near the valence-band top, and at so high a charge, (+4/+3) may not lie in the gap at all, given the error of the correction for the cell's size.", "In r²SCAN another spin lay about as low at a charge of +1. The hybrid may not have been run with that spin, so such a charge may be more stable than it seems here.", "HSE06 often makes so wide a gap too narrow, by a few tenths of an eV or, in the widest, by over 2 eV, so levels may lie further from one edge or both than is given, and one just inside the true gap may be missed.", "The functionals r²SCAN, HSE06 and DD-RSH-CAM agree that this defect can turn positive (a donor level) or negative (an acceptor level), but not on its charges: in r²SCAN and DD-RSH-CAM it is stable at a charge of +5, +4, +3, +2, +1, 0 and −1; in HSE06 at +4, +3, +2, +1, 0 and −1. A level counts here however deep it is, and needn't dope the crystal. Of the levels that can be compared, (+1/0) differs most: r²SCAN, HSE06 and DD-RSH-CAM put it 79%, 76% and 74% of the way up their gaps, and differ by 5% of the gap. These results aren't independent: each hybrid starts from r²SCAN's structures and spins and tries no other charge, and r²SCAN takes HSE06's band edges.", "Across a series of dopants between the atoms in this crystal, r²SCAN, HSE06 and DD-RSH-CAM mostly agree on the trend of the levels that all three give as values. Among 19 dopants, 210 pairs of those levels have the same charges and lie at least 5% of the gap apart in some functional, and all three put 181 of these pairs in the same order. That leaves out any level that one of them doesn't settle, on which they may agree less. On whether a dopant can turn positive, negative, both or neither anywhere in the gap, they agree for 19 of the 19 whose stable charges all three give."]}, "run_times": {"this_property": ["Our DFT code, r²SCAN single point (8 atoms, 192 k-points): 10 s on 4 vCPUs (Intel Xeon).", "Our DFT code, HSE06 single point with band energies (8 atoms, 192 k-points, bands at 2 k-points): 10 s on 16 vCPUs (Intel Xeon).", "Our DFT code, r²SCAN single point with band energies (8 atoms, 300 k-points, bands at 4 k-points): 7 s on 4 vCPUs (Intel Xeon).", "Our DFT code, r²SCAN DFPT Γ-point phonons, permittivity and Born charges with their ground state (8 atoms, 192 k-points, further k-points of its own for the field's response): 13 s on 16 vCPUs (Intel Xeon).", "pydefect, finite-size charge corrections, 55 runs: 1 to 4 s each on 4 vCPUs (AMD EPYC), summing to 2.2 min.", "Its runs, timed or not, include those on the perfect crystal, and the semilocal search for the defect's structures."]}}